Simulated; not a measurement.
{"material": "amorphous Zn₇₅Sn₁₆In₉ oxide", "family": "amorphous oxide semiconductors", "design": {"base": "Zn", "second": "In", "second_percent": 9, "third": "Sn", "third_percent": 16, "fourth": null, "fourth_percent": 0}, "nominal_atomic_percent": {"In": 4.08, "O": 54.65, "Sn": 7.26, "Zn": 34.01}, "method": "One cell of this glass, which learned potentials quenched from the melt and DFT then relaxed. One cell's values scatter about the glass's. Springs kept the hot anions from pairing. So fast a quench leaves more disorder than a real glass has, and the composition may really crystallise or unmix. VASP then calculated the cells in r²SCAN+rVV10 at one k-point, without spin. A cell counts as relaxed if no force is over 0.15 eV/Å. A learned potential proposes how the ions follow a strain or a field, and directions in which it slides are pinned. That can leave one cell's modulus a fifth too high. The moduli are Voigt's averages, an upper bound. Neighbours are counted within 1.32 times the cation's usual distance to its three nearest anions, and their means are over the cations. The mean bond length averages each kind of bond's median. The formation energy is from the elements' crystals and molecules, whose runs had their own cutoff and k-meshes, with no correction. The electrons' responses are plain r²SCAN's. ε∞ is from our DFT code, by perturbation theory on a 3×3×3 mesh, with the cells as VASP had relaxed them. The ions' part of κ is VASP's, with Born charges from a finite field at one k-point. The spectrum is VASP's, of independent electrons on a 3×3×3 mesh, with the empty bands raised by HSE06's shift. Tauc's line is fitted where α is 30,000 to 200,000 per cm, and no gap is given where it ends well below the cells' lowest transitions. The index is at 633 nm, from our DFT code's ε∞, with that spectrum's dispersion.", "check_against_measurements": {"summary": "Against measurements on dense films and bulk glasses of oxides and oxynitrides, this method's mean error, and its root-mean-square error in a change, were: density 1% low and 5% (45 cases); Young's modulus 18% low and 21% (29 cases); index 1% high and 3% (34 cases); dielectric constant κ 3% low and 37% (76 cases); Tauc gap 13% low and 23% (31 cases, and 1 with no value). Over amorphous materials of all sorts, they were 1% high and 2% for 50 bond lengths, and 1% high and 13% for 53 coordination numbers. No formation energy or thermal conductivity was compared. Those cases had ε∞ from VASP's finite field at one k-point, so the index and κ with our DFT code's ε∞ haven't been compared with measurements.", "properties": {"density": {"bar": "met", "least_change_taken_as_resolved": "12%"}, "Young's modulus": {"bar": "missed, with an error in a change of 21% (23% among films), against a bar of 11% and 64% for predicting no change", "least_change_taken_as_resolved": "26%"}, "refractive index": {"bar": "missed, with an error in a change of 4.1% among films, against a bar of 3.5% and 19% for predicting no change", "least_change_taken_as_resolved": "7%"}, "dielectric constant κ": {"bar": "missed, with an error in a change of 37% (45% among films), against a bar of 15% and 90% for predicting no change", "least_change_taken_as_resolved": "57%"}, "mean bond length": {"bar": "missed, with an error in a change of 2.7% among films, against a bar of 2% and 22% for predicting no change", "least_change_taken_as_resolved": "4%"}, "mean coordination number": {"bar": "missed, with an error in a change of 13% (15% among films), against a bar of 10% and 69% for predicting no change", "least_change_taken_as_resolved": "17%"}}}, "atoms_in_the_cell": {"In": 4, "O": 53, "Sn": 7, "Zn": 33}, "density_g_per_cm3": 6.012, "youngs_modulus_gpa": 107.251, "mean_coordination": 4.636, "mean_bond_length_angstrom": 2.029, "formation_energy_ev_per_atom": -1.65, "static_dielectric_constant": 13.937, "refractive_index": 2.156, "bulk_modulus_gpa": 121.064, "shear_modulus_gpa": 39.653, "electronic_dielectric_constant": 4.323, "hse06_gap_between_levels_at_gamma_ev": 2.188, "failures": [], "structure_from_the_learned_potential": {"cubic_cell_side_angstrom": 10.593, "positions_angstrom": {"In": [[8.674, 6.635, 6.565], [7.428, 3.418, 1.3], [5.032, 4.316, 3.294], [2.343, 1.596, 4.235]], "O": [[9.047, 2.036, 1.198], [6.678, 2.228, 6.119], [4.974, 4.26, 7.788], [1.244, 2.036, 9.014], [8.238, 4.853, 0.019], [9.821, 10.119, 9.555], [2.37, 6.95, 9.359], [0.822, 2.8, 3.115], [4.582, 7.731, 4.158], [7.336, 5.744, 5.095], [4.595, 9.316, 9.202], [7.07, 8.119, 6.263], [3.688, 0.108, 3.369], [0.667, 2.773, 5.829], [1.51, 5.265, 4.074], [9.377, 5.057, 2.852], [1.589, 8.433, 2.548], [4.71, 9.883, 6.235], [6.93, 10.349, 3.955], [6.249, 2.541, 2.861], [6.048, 2.47, 10.555], [0.071, 4.727, 8.926], [4.318, 1.511, 8.564], [1.751, 7.938, 5.256], [10.153, 5.226, 5.987], [3.687, 5.781, 2.32], [6.589, 5.274, 2.327], [9.548, 9.876, 2.254], [7.062, 10.369, 0.37], [9.928, 7.724, 7.874], [2.356, 5.068, 7.062], [3.489, 2.94, 2.999], [0.658, 0.254, 4.273], [1.337, 0.783, 1.529], [4.264, 8.435, 1.326], [3.311, 1.903, 6.07], [3.199, 4.364, 9.835], [9.116, 2.212, 4.154], [1.718, 9.407, 10.592], [6.602, 0.072, 8.156], [1.182, 4.909, 0.92], [4.058, 0.63, 0.71], [7.12, 7.849, 2.297], [5.067, 6.217, 9.976], [7.696, 5.185, 7.802], [8.649, 2.152, 8.757], [4.9, 4.779, 5.253], [9.15, 10.46, 6.439], [9.957, 7.276, 0.144], [9.243, 7.807, 4.477], [7.017, 7.903, 9.202], [1.868, 9.907, 7.585], [4.478, 7.305, 7.172]], "Sn": [[2.839, 9.849, 1.649], [10.242, 1.178, 2.579], [5.868, 8.829, 7.668], [5.512, 0.54, 9.91], [3.779, 5.797, 8.401], [10.413, 4.053, 4.347], [8.026, 6.443, 3.358]], "Zn": [[2.661, 7.051, 3.572], [10.485, 9.628, 7.7], [2.1, 4.243, 2.467], [4.705, 3.263, 9.466], [7.589, 9.733, 2.13], [8.137, 9.344, 5.129], [5.106, 9.614, 4.273], [6.918, 5.87, 9.489], [0.432, 6.633, 9.126], [0.359, 8.852, 4.077], [5.505, 6.675, 5.496], [10.166, 1.231, 5.635], [3.005, 5.949, 0.503], [3.014, 8.918, 6.25], [6.535, 4.189, 6.517], [2.504, 1.201, 7.829], [0.865, 0.569, 10.185], [9.923, 5.457, 0.909], [7.223, 1.698, 4.314], [1.395, 3.639, 10.052], [8.851, 3.982, 8.905], [1.324, 6.185, 5.837], [2.694, 8.86, 9.073], [7.943, 1.22, 7.32], [5.252, 7.14, 2.384], [4.706, 1.584, 2.196], [0.158, 8.714, 1.123], [8.577, 0.909, 10.22], [5.492, 8.081, 10.515], [5.112, 1.196, 6.748], [0.683, 3.849, 7.378], [8.81, 8.436, 9.585], [3.62, 3.783, 6.277]]}}, "structure_relaxed_by_dft": {"cubic_cell_side_angstrom": 10.587, "positions_angstrom": {"In": [[8.666, 6.633, 6.557], [7.426, 3.413, 1.303], [5.025, 4.317, 3.283], [2.337, 1.591, 4.241]], "O": [[9.035, 2.029, 1.197], [6.675, 2.234, 6.116], [4.968, 4.271, 7.773], [1.245, 2.041, 8.996], [8.227, 4.844, 0.017], [9.815, 10.111, 9.546], [2.364, 6.95, 9.356], [0.82, 2.797, 3.11], [4.566, 7.727, 4.169], [7.332, 5.729, 5.085], [4.594, 9.319, 9.2], [7.067, 8.111, 6.256], [3.674, 0.101, 3.374], [0.672, 2.762, 5.83], [1.505, 5.255, 4.08], [9.366, 5.039, 2.846], [1.592, 8.424, 2.547], [4.714, 9.881, 6.233], [6.921, 10.35, 3.948], [6.238, 2.542, 2.854], [6.074, 2.464, 10.527], [0.071, 4.727, 8.934], [4.32, 1.517, 8.555], [1.742, 7.929, 5.257], [10.136, 5.211, 5.996], [3.684, 5.775, 2.322], [6.592, 5.264, 2.321], [9.54, 9.864, 2.266], [7.054, 10.349, 0.364], [9.924, 7.718, 7.864], [2.354, 5.067, 7.066], [3.491, 2.931, 3.021], [0.655, 0.251, 4.273], [1.332, 0.785, 1.524], [4.264, 8.431, 1.334], [3.312, 1.903, 6.065], [3.207, 4.363, 9.838], [9.106, 2.213, 4.153], [1.716, 9.403, 10.584], [6.609, 0.073, 8.155], [1.188, 4.911, 0.927], [4.061, 0.624, 0.717], [7.109, 7.849, 2.299], [5.059, 6.229, 9.983], [7.687, 5.191, 7.797], [8.69, 2.149, 8.729], [4.889, 4.779, 5.24], [9.144, 10.442, 6.427], [9.935, 7.272, 0.156], [9.239, 7.785, 4.471], [7.011, 7.896, 9.191], [1.87, 9.9, 7.568], [4.469, 7.309, 7.173]], "Sn": [[2.836, 9.842, 1.648], [10.235, 1.176, 2.578], [5.867, 8.828, 7.664], [5.506, 0.542, 9.902], [3.775, 5.798, 8.404], [10.404, 4.045, 4.348], [8.021, 6.432, 3.347]], "Zn": [[2.647, 7.036, 3.573], [10.483, 9.622, 7.691], [2.104, 4.229, 2.465], [4.721, 3.266, 9.45], [7.578, 9.735, 2.122], [8.132, 9.335, 5.107], [5.103, 9.609, 4.269], [6.909, 5.864, 9.494], [0.428, 6.634, 9.126], [0.355, 8.845, 4.078], [5.493, 6.671, 5.503], [10.16, 1.226, 5.638], [2.995, 5.959, 0.508], [3.021, 8.907, 6.235], [6.526, 4.199, 6.5], [2.511, 1.201, 7.819], [0.86, 0.575, 10.169], [9.921, 5.441, 0.9], [7.212, 1.707, 4.311], [1.403, 3.642, 10.042], [8.843, 3.986, 8.891], [1.317, 6.18, 5.847], [2.696, 8.861, 9.064], [7.942, 1.218, 7.308], [5.244, 7.135, 2.394], [4.703, 1.568, 2.211], [0.158, 8.709, 1.121], [8.567, 0.911, 10.199], [5.501, 8.093, 10.52], [5.11, 1.204, 6.739], [0.687, 3.843, 7.382], [8.799, 8.433, 9.582], [3.611, 3.785, 6.265]]}}, "run_times": ["r²SCAN response to a field in our DFT code, 4 runs (97 to 99 atoms): 27 to 32 s each on one H100."]}